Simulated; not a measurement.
{"property": "capture of carriers at a defect's level", "host": "bixbyite In₂O₃", "formula": "In2O3", "space_group": "Ia-3", "defect": "C on a site of O next to an interstitial H", "symbol": "C_O–H_i", "level": "(+3/+2)", "method": "Every value is calculated by DFT, and not measured, in our plane-wave PAW DFT code. Each is under its method's name: the screened hybrid HSE06; DD-r²SCAN, which is r²SCAN with a share of 1/ε∞ = 0.232 of unscreened exact exchange; the middle-range hybrid HISS; or plain r²SCAN, whose gap is too narrow. The cell has 160 sites, on r²SCAN's lattice, with one mean-value k-point and smooth cutoffs centred on 510 eV (HSE06 and HISS) and 540 eV (DD-r²SCAN and r²SCAN). Each charge's start came from a search of many sites, shapes and spins in r²SCAN and HSE06, on an earlier build. HSE06 relaxed those starts. To find two states that a downhill path joins, one charge's structure is then given the other charge and relaxed. Each method relaxed both states at those spins, and followed each along the line through the minima, with closed shells kept unpolarised. Lower electronic states were searched for at both minima's structures, and not at the other points. The points take a looser SCF tolerance than the default, which moved a test's energy by under 0.2 meV. Where the carrier leaves its orbital on the defect, the difference of the two curves is extended as a straight line. Levels have Kumagai and Oba's correction (Phys. Rev. B 89, 195205), and count from that method's own band edges. The ions beyond the cell are added, as a second vibration that a point charge displaces, to the relaxation energies, Huang–Rhys factors, light, barriers and cross-sections. Cross-sections follow Alkauskas, Yan and Van de Walle (Phys. Rev. B 90, 075202), on each method's anharmonic curves. All take HSE06's electron–phonon coupling with the bands within 26 meV of the edge, uncorrected for the cell's charge, and a point charge's Sommerfeld factor at HSE06's harmonic mean mass. That analysis is by our own code. There is no spin–orbit coupling, dispersion term, vibrational entropy or narrowing of the gap by vibrations.", "lab_check": {"result": "This kind missed most of the marks that were set before it was compared with measurements. Only its levels passed. The figures are HSE06's, mostly for Si, Ge and GaN, and no gate oxide or silicon nitride was checked.", "levels": "Passed in HSE06 and DD-r²SCAN, and missed in the other two. 55 of 57 were found, and missed by 0.13 eV on average (10% of the gap), and by up to 0.67. DD-r²SCAN's missed by 0.13, HISS's by 0.18 and r²SCAN's by 0.28. Differences within a host missed by 0.14 eV, which is 90% of their mean size, though those over 0.2 eV had the right sign in 93% of pairs. The only three in oxides (Ga₂O₃ and ZnO) were all about 0.4 eV too shallow (34 to 71% of their depth). HSE06's gaps of GaN and AlN are 8% too narrow, and the other hybrids' 5 to 16% too wide. Oxides' gaps may be further off.", "relaxation_energies": "Missed. 20 were too large by 0.17 eV on average (53% of the measured mean), as an offset and not a factor, and the other hybrids' were larger still. In GaN about 0.07 eV of that comes from how the measured ones are defined. Changes within a host were good to 28%, and those over 0.1 eV had the right sign in 96% of pairs. Ten phonon energies were 37% too low, largely as they leave out the ions beyond the cell.", "light": "Missed. All 16 energies were too low, by 0.45 eV on average (17%; DD-r²SCAN's missed by 12% and HISS's by 11%) and by up to 1.3 in ZnO, though changes over 0.2 eV within a host all had the right sign. Ten widths in GaN were within 11% on average, but their order was unreliable.", "cross_sections": "Missed badly. 30 of 44 got a value. The 16 that release under three times their relaxation energy were off by a median factor of 10, and by up to 10⁵. The other 14 were off by a median factor of about 6,000, and by up to 10¹⁰ or more, nearly all too low, as were all 7 at attractive centres.", "barriers": "Missed. The cross-sections' own had a value for only 11, which missed by 0.02 eV on average, or as much as their size. Of the 16 classical barriers on the curves, 8 were under 0.1 eV, and the rest were 0.12 to 2.3 eV. So a high barrier or a small cross-section here doesn't show that the real capture is slow."}, "known_error": "A random sample, of 69 levels of 25 defects, was repeated in HSE06 in a cell about twice as large, at one k-point. In gaps over 2 eV the levels moved by 0.3% of the gap on average, the relaxation energies by 1.5% of their mean and the barriers by 5% of theirs. In narrower gaps those were 1.3%, 7% and 27%, the last mostly in a few cases. Cross-sections typically moved under twofold, but at worst by over 10⁵ (in Ge). By the later, fuller set of those repeats, about one in nine distances between the minima, and one in seven Huang–Rhys factors, moved by 10% or more. Searching 26 crossings in all coordinates changed their barriers by about 20% of their mean, and lowered 5 by over 0.1 eV. In a small cell, VASP's HSE06 repeated 172 sums of the two relaxation energies to 0.3% of their mean in the wider gaps, and to 0.5% in the narrower. In one more it ended in another electronic state, and was 55% higher. A barrier that rests on an extended curve is rough. Searching 61 defects again, with three times the random moves, found a lower state at 7 of their 183 stable charges (4%).", "definitions": "Q is the mass-weighted distance along the straight line from the higher charge's minimum (x = 0) to the lower's (x = 1). A charge's relaxation energy is its energy at the other's structure above its own minimum. Its phonon energy is from the cell's curvature along Q about that minimum, and its Huang–Rhys factor counts the phonons in its relaxation. A barrier on the curves is the least classical energy at which the two states meet, with the carrier at its band's edge. Tunnelling or a crossing off the line can make a real activation energy far lower, and a repulsive centre's field adds to it. Marcus's is (released − λ)²/4λ, for the mean relaxation energy λ, where the two are within twofold. A capture is inverted if it releases more than the final charge's relaxation energy. Light's energies are vertical ones, between the level and that band's edge. They're given where they lie in the gap and both charges keep the carrier on the defect, and don't show that it glows. A width is at half height, for a Gaussian. It takes one vibration along the line for all those in the cell, and so is narrower than they would give wherever soft and stiff ones both take part. A cross-section is for direct capture by many phonons alone, into one final structure, and is the coefficient over √(3kT/m), with the density-of-states mass. It leaves out capture through excited or hydrogen-like states, other vibrations, Auger capture and light, so a real one can be far larger. The carrier is taken to be in its band, though many oxides trap holes by themselves. A host's atom between the sites, with an empty site beside it, has sometimes just swung aside by about 1 Å, with its bonds whole. A small v is a vacancy.", "notes_with_values_in_HSE06_unless_they_name_another_method": ["In this host HSE06 traps a hole with no defect, about 0.12 eV from its band's edge. So a defect binds one only by as much as its level is deeper than that.", "Some of these results are doubtful; see the notes after them."], "band_gap_eV": {"HSE06": 2.6, "DD-r²SCAN": 3.52, "HISS": 3.55, "r²SCAN": 1.67}, "level_above_valence_band_eV": {"HSE06": 1.34, "DD-r²SCAN": 1.72, "HISS": 1.83, "r²SCAN": 0.52}, "distance_between_the_minima_u½Å": {"HSE06": 4.1, "DD-r²SCAN": 3.95, "HISS": 4.16, "r²SCAN": 3.68}, "longest_move_of_an_atom_Å": {"HSE06": 0.39, "DD-r²SCAN": 0.37, "HISS": 0.41, "r²SCAN": 0.32}, "part_of_each_relaxation_energy_from_ions_beyond_the_cell_eV": 0.22, "states": [{"charge": 3, "net_spin_μB": 0, "structure_in_HSE06": "One H lies between the sites, with 1 C at 1.14 Å, 1 O at 1.95 Å and 1 In at 2.26 Å. One C lies 0.92 Å from a 4-fold site of O, with 1 H at 1.14 Å, 1 O at 1.25 Å and 2 In at 2.31 to 2.52 Å. Those two atoms are 1.14 Å apart. Of the host's other atoms, these have drawn apart: In–O from 2.23 to 3.22 Å.", "relaxation_energy_eV": {"HSE06": 1.19, "DD-r²SCAN": 1.25, "HISS": 1.38, "r²SCAN": 0.92}, "phonon_energy_meV": {"HSE06": 22, "DD-r²SCAN": 23, "HISS": 23, "r²SCAN": 22}, "Huang_Rhys_factor": {"HSE06": 48.0, "DD-r²SCAN": 48.0, "HISS": 54.0, "r²SCAN": 36.0}}, {"charge": 2, "net_spin_μB": 1, "structure_in_HSE06": "One H lies between the sites, with 1 C at 1.11 Å, 1 O at 1.99 Å and 1 In at 2.14 Å. One C lies between the sites, with 1 H at 1.11 Å, 1 O at 1.36 Å and 2 In at 2.21 to 2.38 Å. A 4-fold site of O is empty, 1.26 Å from the H and 1.04 Å from the C. Those two atoms are 1.11 Å apart. Of the host's other atoms, these have drawn apart: In–O from 2.23 to 3.03 Å.", "relaxation_is_a_rough_one_from_an_extended_curve_in": "HSE06 and r²SCAN", "relaxation_energy_eV": {"HSE06": 1.34, "DD-r²SCAN": 1.36, "HISS": 1.43, "r²SCAN": 1.13}, "phonon_energy_meV": {"HSE06": 28, "DD-r²SCAN": 28, "HISS": 29, "r²SCAN": 27}, "Huang_Rhys_factor": {"HSE06": 43.0, "DD-r²SCAN": 43.0, "HISS": 45.0, "r²SCAN": 37.0}}], "electron_capture": {"reaction": "C_O–H_i(+3) + e⁻ → C_O–H_i(+2)", "centre": "attractive", "energy_released_eV": {"HSE06": 1.27, "DD-r²SCAN": 1.8, "HISS": 1.72, "r²SCAN": 1.15}, "barrier_rests_on_an_extended_curve_in": "HSE06, DD-r²SCAN, HISS and r²SCAN", "barrier_on_the_curves_eV": {"HSE06": 0.0, "DD-r²SCAN": 0.04, "HISS": 0.02, "r²SCAN": 0.0}, "Marcus's_barrier_eV": {"HSE06": 0.0, "DD-r²SCAN": 0.05, "HISS": 0.02, "r²SCAN": 0.0}, "emitted_light_eV": {"DD-r²SCAN": 0.44, "HISS": 0.29}, "absorbed_light_that_frees_the_carrier_eV": {"HSE06": 2.46, "DD-r²SCAN": 3.05, "HISS": 3.1}, "doubts_on_the_cross_section": "The coupling along the line is very weak, as it is where symmetry forbids it, so other vibrations, or a band just past the edge, may carry the capture. An attractive centre often captures much faster through its hydrogen-like states.", "direct_multiphonon_cross_section_at_300_K_cm²": {"HSE06": 2.7e-15, "DD-r²SCAN": 8.6e-16, "HISS": 2e-15, "r²SCAN": 2.6e-15}, "its_range_among_the_hybrids_in_decades": 0.5, "in_HSE06": {"coupling_eV_per_u½Å": 0.0026, "coupling_taken_at": "C_O–H_i(+2)", "Sommerfeld_factor_at_300_K": 22.0, "coefficient_at_300_K_cm³_per_s": 6.7e-08, "cross_section_cm²": {"150 K": 6.7e-15, "450 K": 1.5e-15}, "its_activation_energy_near_300_K_eV": -0.04}}, "hole_capture": {"reaction": "C_O–H_i(+2) + h⁺ → C_O–H_i(+3)", "centre": "repulsive", "energy_released_eV": {"HSE06": 1.34, "DD-r²SCAN": 1.72, "HISS": 1.83, "r²SCAN": 0.52}, "barrier_on_the_curves_eV": {"HSE06": 0.01, "DD-r²SCAN": 0.06, "HISS": 0.05, "r²SCAN": 0.06}, "Marcus's_barrier_eV": {"HSE06": 0.0, "DD-r²SCAN": 0.03, "HISS": 0.03, "r²SCAN": 0.06}, "emitted_light_eV": {"HSE06": 0.15, "DD-r²SCAN": 0.47, "HISS": 0.45}, "absorbed_light_that_frees_the_carrier_eV": {"DD-r²SCAN": 3.08, "HISS": 3.26}, "no_cross_section": "No usable electron–phonon coupling was obtained."}, "agreement_between_methods": {"the_level_lies": {"in the gap's upper half": "HSE06 and HISS", "in the gap's lower half": "DD-r²SCAN and r²SCAN"}, "the_lower_barrier_on_the_curves_is": {"neither, within 0.05 eV or both too high": "HSE06, DD-r²SCAN and HISS", "the electron's": "r²SCAN"}, "the_electron's_capture_is": {"not inverted": "HSE06", "inverted": "DD-r²SCAN, HISS and r²SCAN"}, "the_hole's_capture_is": {"inverted": "HSE06, DD-r²SCAN and HISS", "not inverted": "r²SCAN"}, "range_of_λ_among_the_hybrids_as_percent_of_its_mean": 11}, "atoms_in_HSE06": {"orbital_that_takes_the_carrier": "By Löwdin's projections at x = 0.5 and one k-point, which can make like atoms differ, it has 49% on C1 (mostly p), 23% on O1 (mostly p) and 6% on In3 (mostly p), and 1% on the half of the atoms that is furthest from the defect.", "bonds_and_near_distances_that_change_most_Å_from_+3_to_+2": ["In5–O1 2.769 → 2.335", "In3–C1 2.522 → 2.208", "O1–In4 2.500 → 2.317", "In3–O1 2.338 → 2.477", "In1–H1 2.262 → 2.136", "O1–C1 1.253 → 1.360"], "columns": "atom | place at x = 0, in Å from the defect's middle | move to x = 1, in Å | moments at x = 0 and 1, in μB | Bader charges likewise", "nearest_atoms": ["H1 | 0.18 0.20 -0.50 | 0.31 -0.16 0.01 | 0.00 0.03 | -0.06 -0.09", "C1 | -0.18 -0.20 0.50 | 0.20 0.08 0.01 | 0.00 0.39 | 0.62 0.08", "O1 | 0.71 -0.03 1.36 | 0.32 -0.22 0.05 | 0.00 0.26 | -1.26 -1.21", "In1 | 0.16 -1.50 -2.00 | -0.01 0.01 0.06 | 0.00 0.02 | 1.92 1.93", "In2 | -2.19 -1.30 0.84 | 0.13 0.08 0.01 | 0.00 0.03 | 1.91 1.89", "In3 | 0.43 2.23 0.83 | -0.10 -0.18 -0.01 | 0.00 0.11 | 1.91 1.85", "O2 | -1.12 0.10 -2.77 | 0.00 0.01 0.01 | 0.00 0.00 | -1.30 -1.30", "O3 | -0.84 2.74 -0.71 | -0.04 0.10 0.00 | 0.00 0.04 | -1.29 -1.30", "O4 | 1.61 -2.22 -0.63 | 0.02 -0.09 -0.04 | 0.00 0.01 | -1.30 -1.30", "O5 | -1.12 -2.60 -0.61 | -0.01 -0.03 0.01 | 0.00 0.03 | -1.29 -1.30", "O6 | -0.82 -2.33 2.26 | 0.02 -0.01 0.00 | 0.00 0.01 | -1.30 -1.30", "In4 | 0.63 -1.39 3.46 | 0.04 0.02 -0.06 | 0.00 0.01 | 1.97 1.98", "In5 | 3.05 -1.37 0.74 | -0.08 0.01 0.01 | 0.00 0.01 | 1.95 1.98"]}, "curves_in_HSE06": {"columns": "x | Q in u½Å | the cell's energy in eV above its own minimum, of C_O–H_i(+3) | of C_O–H_i(+2). Brackets mark a point that the curve leaves out, as one charge's electrons are changing their state there or before it, and a dash one that wasn't obtained.", "points": ["-1.66 | -6.78 | 2.624 | –", "-1.23 | -5.03 | 1.411 | –", "-0.80 | -3.29 | 0.598 | –", "-0.38 | -1.57 | 0.137 | (1.278)", "0.00 | 0.00 | 0.000 | (1.034)", "0.25 | 1.02 | 0.060 | 0.674", "0.50 | 2.05 | 0.239 | 0.329", "0.75 | 3.07 | 0.540 | 0.089", "1.00 | 4.10 | 0.965 | 0.000", "1.32 | 5.41 | 1.703 | 0.174", "1.58 | 6.48 | 2.511 | 0.632", "1.84 | 7.53 | (3.539) | 1.437", "2.09 | 8.54 | (4.851) | 2.644"]}, "host_crystal": {"primitive_cell_Å": ["5.0785 5.0785 5.0785", "5.0785 -5.0785 -5.0785", "-5.0785 5.0785 -5.0785"], "supercell_matrix": [[-1, 1, 0], [-1, -1, -2], [-1, -2, -1]], "nearest_image_Å": 14.4, "means_over_directions_in_r²SCAN": {"optical_permittivity": 4.31, "static_permittivity": 10.5, "mean_longitudinal_optical_phonon_meV": 70}, "masses_of_one_band_and_valley_in_HSE06": {"electron": {"density_of_states": 0.22, "harmonic_mean": 0.22}, "hole": {"density_of_states": 5.0, "harmonic_mean": 4.4}}}, "notes_on_the_results": {"notes_with_values_in_HSE06_unless_they_name_another_method": ["This C_O–H_i(+3) lies 1.04 eV above the lowest that was found at that charge, and so is metastable. The level between the two charges' lowest states is at 2.37 eV from the valence band's edge.", "In C_O–H_i(+2), C has left its site.", "C_O–H_i(+2) is never the lowest charge (a negative U), by at least 0.13 eV: +3 and +1 are equal at 2.24 eV from the valence band's edge."]}, "run_times": ["HSE06 relaxation and search for lower electronic states in our DFT code, 4 runs (161 atoms): 24 to 35 s each on one H100.", "HSE06 in our DFT code: both charges' relaxations, the points of both curves, and the searches for lower electronic states (161 atoms): 202 s on one H100.", "HSE06 relaxation of the perfect supercell, and band edges in the primitive cell, in our DFT code (160 atoms): 18 s on one H200.", "HSE06 electron–phonon couplings with the band edges in our DFT code (161 atoms): 267 s on one H100.", "DD-r²SCAN in our DFT code: both charges' relaxations, the points of both curves, and the searches for lower electronic states (161 atoms): 273 s on one H100.", "DD-r²SCAN relaxation of the perfect supercell, and band edges in the primitive cell, in our DFT code (160 atoms): 17 s on one H100.", "HISS in our DFT code: both charges' relaxations, the points of both curves, and the searches for lower electronic states (161 atoms): 311 s on one H100.", "HISS relaxation of the perfect supercell, and band edges in the primitive cell, in our DFT code (160 atoms): 38 s on one H200.", "r²SCAN in our DFT code: both charges' relaxations, the points of both curves, and the searches for lower electronic states (161 atoms): 1,185 s on 32 vCPUs (AMD EPYC 9755).", "r²SCAN relaxation of the perfect supercell, and band edges in the primitive cell, in our DFT code (160 atoms): 28 s on 32 vCPUs (AMD EPYC)."]}